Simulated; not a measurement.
{"material": "amorphous Al₀.₈Hf₀.₂O₁.₆ on monolayer MoSe₂", "family": "amorphous insulators on monolayer channels", "design": {"channel": "MoSe2", "host": "Al", "guest": "Hf", "share": 0.2, "nitrogen": 0}, "what": "one periodic stack of amorphous Al₀.₈Hf₀.₂O₁.₆ and monolayer MoSe₂, with two interfaces", "formula": "Al44Hf11Mo12H8O92Se24", "method": "A stack is periodic, with one perfect trigonal prismatic sheet of 12 formula units between the two faces of a film of the insulator. The film was melted and quenched alone by the learned potential PET-MAD, with every mass set to 25 u, and four hydrogens on each face, which extra anions balance (two H₂O in an oxide). Restraints kept it within 21 Å, the anions apart, and each hydrogen on an anion near its face. That potential, with D3's dispersion, laid the sheet on the film and set the stack's height. Then r²SCAN+rVV10 relaxed its atoms for up to about eight steps at Γ, and r²SCAN at one other k-point lined up the sheet and the film's middle by the potentials at their atoms. The insulator's edges are medians over 6 cells of the glass alone, which PET-MAD quenched and r²SCAN relaxed. They are from PBE0 with 1/ε∞ of exact exchange, in one snapshot of PET-MAD's zero-point and 300 K vibrations. The sheet is cut from the 2H crystal, as r²SCAN+rVV10 relaxes that. Its edges are the free sheet's in HSE06, each moved as spin–orbit coupling moves r²SCAN's. The code is our DFT code, but for the crystal, the spin–orbit shifts and the glass's ε∞, which are VASP's.", "check_against_measurements": {"summary": "This method failed its check, against 20 barriers for holes by photoemission on MoS₂ and WS₂ of one or more layers. A change of insulator was 1.31 eV off (root mean square), where 0.5 was allowed and predicting no change gives 1.28. The values were 1.0 eV off, and the worst, one each of TiO₂ and ZnO, 2.5 eV. Three changes of channel on silica were 0.95 eV off, against 0.57. Six conduction edges by internal photoemission were from 0.4 eV too low to 1.4 eV too high. These figures are from before hydrogen was tethered to the anions in the melt. The channel's gap, which the barrier for electrons subtracts, is unchecked, as are the density, the permittivity and the bonds.", "properties": {}}, "caveats": ["The barriers rest on the dipoles of the film's faces, which the potential and the assumed amount of hydrogen set, and the standard errors leave that out. The potential feels no long-range field, and nothing keeps a film unpolarised. So a stack's barriers are for the film's middle, between faces whose own can differ by 2 eV. An insulator that is grown on a sheet may meet it quite differently, and its screening of the sheet's gap isn't included.", "A stack has a gap if r²SCAN gives it over 0.3 eV at its one k-point. The others are averaged in, and the mean is unsound if they are the majority.", "By our own rule, a cell is partly crystallised if its cations' strongest Bragg peak is over half a perfect crystal's. Glassy ones have 0.15 to 0.4 of it, and some lie between.", "The hybrid's gaps of these glasses can miss those of real films by about 2 eV either way. Silica's is 9.9 eV against a measured 8.9 (Afanas'ev and Stesmans, 2000).", "The quick quench leaves defects in some films, such as molecules of water, or silicon with under four anions."], "this_stack": {"electron_barrier_ev": 1.511, "hole_barrier_ev": 3.77, "r2scan_gap_at_one_k_point_ev": 2.002}, "mean_of_all_stacks": {"electron_barrier_ev": 2.006, "hole_barrier_ev": 3.273, "percent_with_a_gap": 100.0}, "partly_crystallised": false, "strongest_bragg_peak_of_the_cations": 0.157, "closest_pair_across_without_hydrogen": {"atoms": "Se–O", "angstrom": 3.06}, "hydrogens_on_no_anion": 0, "oxygens_with_two_or_more_hydrogens": 1, "quench_ps": 14.4, "structure_from_learned_potential": {"lattice_angstrom": [[11.46, 0.0, 0.0], [-5.73, 9.924, 0.0], [0.0, 0.0, 27.95]], "sites_fractional": [["Mo", 0.159, 0.6499, 0.0571], ["Se", 0.8266, 0.318, 0.9974], ["Se", 0.8265, 0.3179, 0.1156], ["Mo", 0.3261, 0.9837, 0.0566], ["Se", 0.9929, 0.6507, 0.9978], ["Se", 0.9921, 0.6511, 0.1159], ["Mo", 0.1601, 0.1514, 0.0566], ["Se", 0.8261, 0.8171, 0.9972], ["Se", 0.8257, 0.8171, 0.1159], ["Mo", 0.3259, 0.484, 0.0568], ["Se", 0.9938, 0.1517, 0.9973], ["Se", 0.9923, 0.151, 0.1151], ["Mo", 0.4923, 0.8162, 0.0561], ["Se", 0.16, 0.4848, 0.9974], ["Se", 0.1597, 0.484, 0.1161], ["Mo", 0.4935, 0.3179, 0.0567], ["Se", 0.1597, 0.9841, 0.9975], ["Se", 0.1596, 0.9846, 0.1158], ["Mo", 0.6594, 0.6507, 0.0566], ["Se", 0.3268, 0.3179, 0.9975], ["Se", 0.3267, 0.3177, 0.1159], ["Mo", 0.8268, 0.9835, 0.0564], ["Se", 0.4925, 0.6501, 0.9971], ["Se", 0.4928, 0.6509, 0.1158], ["Mo", 0.6604, 0.1507, 0.0566], ["Se", 0.3244, 0.8159, 0.9977], ["Se", 0.3266, 0.8175, 0.1158], ["Mo", 0.8258, 0.484, 0.0568], ["Se", 0.4932, 0.1504, 0.9975], ["Se", 0.4934, 0.1507, 0.1156], ["Mo", 0.9924, 0.8176, 0.0567], ["Se", 0.6596, 0.4842, 0.9974], ["Se", 0.6593, 0.4845, 0.1158], ["Mo", 0.9935, 0.3186, 0.0566], ["Se", 0.6611, 0.9841, 0.9978], ["Se", 0.659, 0.9819, 0.1148], ["O", 0.9151, 0.9942, 0.5854], ["Al", 0.1853, 0.3955, 0.6171], ["O", 0.5961, 0.8171, 0.8211], ["O", 0.4746, 0.0552, 0.5196], ["Al", 0.8936, 0.2296, 0.4762], ["Al", 0.1612, 0.8766, 0.5763], ["O", 0.5657, 0.7638, 0.292], ["O", 0.469, 0.1783, 0.6605], ["O", 0.9446, 0.1992, 0.5341], ["Al", 0.9778, 0.1275, 0.2628], ["Al", 0.3428, 0.4652, 0.391], ["O", 0.3848, 0.761, 0.7044], ["Al", 0.095, 0.1722, 0.6842], ["O", 0.1538, 0.5748, 0.7814], ["O", 0.9912, 0.9977, 0.688], ["Al", 0.8035, 0.6757, 0.3396], ["O", 0.1818, 0.7506, 0.5506], ["Al", 0.369, 0.3238, 0.4695], ["O", 0.4897, 0.4857, 0.2625], ["O", 0.9888, 0.6332, 0.4533], ["Al", 0.463, 0.3312, 0.7966], ["Hf", 0.0328, 0.8297, 0.4398], ["O", 0.1919, 0.2237, 0.4839], ["O", 0.0738, 0.8478, 0.8004], ["Al", 0.9471, 0.9501, 0.3567], ["O", 0.171, 0.6898, 0.6634], ["O", 0.9006, 0.2194, 0.2846], ["O", 0.2742, 0.4729, 0.6695], ["Hf", 0.4439, 0.8176, 0.8502], ["O", 0.7066, 0.9175, 0.7236], ["Al", 0.5815, 0.7982, 0.5596], ["Al", 0.038, 0.5477, 0.6336], ["O", 0.2212, 0.5698, 0.4925], ["Hf", 0.9916, 0.2694, 0.3519], ["O", 0.6841, 0.2819, 0.2894], ["O", 0.7222, 0.2895, 0.6962], ["O", 0.4696, 0.4357, 0.6493], ["Al", 0.6213, 0.1534, 0.6539], ["O", 0.2671, 0.3338, 0.5779], ["Al", 0.4771, 0.8443, 0.3151], ["Al", 0.5672, 0.9866, 0.4897], ["O", 0.3572, 0.1576, 0.7911], ["O", 0.017, 0.2277, 0.7254], ["O", 0.6203, 0.7115, 0.5133], ["O", 0.4116, 0.6032, 0.4308], ["O", 0.6104, 0.314, 0.3909], ["O", 0.6354, 0.3748, 0.8051], ["O", 0.0589, 0.0192, 0.4084], ["Hf", 0.2802, 0.4776, 0.8218], ["O", 0.0229, 0.1066, 0.3216], ["Al", 0.7473, 0.6758, 0.4918], ["Al", 0.5593, 0.8423, 0.685], ["Al", 0.3278, 0.8586, 0.6699], ["Al", 0.8258, 0.4868, 0.4764], ["O", 0.819, 0.9815, 0.2455], ["Hf", 0.7682, 0.3949, 0.7574], ["O", 0.2911, 0.9352, 0.62], ["O", 0.9368, 0.4037, 0.4679], ["O", 0.5024, 0.8534, 0.3782], ["Al", 0.8381, 0.8807, 0.7127], ["O", 0.2693, 0.9501, 0.7081], ["Al", 0.8923, 0.2723, 0.7], ["Al", 0.6181, 0.475, 0.3933], ["O", 0.6478, 0.967, 0.5446], ["O", 0.984, 0.7919, 0.5936], ["Hf", 0.1124, 0.1411, 0.5593], ["O", 0.216, 0.6483, 0.4024], ["O", 0.7975, 0.2393, 0.3696], ["Al", 0.3186, 0.0303, 0.4927], ["Al", 0.8452, 0.6233, 0.5856], ["O", 0.8255, 0.817, 0.7704], ["Al", 0.3892, 0.7456, 0.4214], ["O", 0.4406, 0.3979, 0.4124], ["Hf", 0.2117, 0.5781, 0.7139], ["Al", 0.4273, 0.5099, 0.7047], ["O", 0.186, 0.3183, 0.3885], ["O", 0.4624, 0.8123, 0.4772], ["O", 0.5047, 0.2948, 0.5645], ["Al", 0.2353, 0.6366, 0.5502], ["O", 0.5327, 0.0568, 0.4291], ["O", 0.1133, 0.1977, 0.2256], ["O", 0.8019, 0.5746, 0.5259], ["Hf", 0.6792, 0.0414, 0.3902], ["O", 0.621, 0.5989, 0.352], ["O", 0.3073, 0.7512, 0.3064], ["Al", 0.9082, 0.7302, 0.7903], ["O", 0.408, 0.4157, 0.8326], ["Al", 0.5044, 0.5932, 0.3069], ["Al", 0.5921, 0.2177, 0.5447], ["O", 0.6777, 0.1892, 0.5906], ["Al", 0.4384, 0.2983, 0.6856], ["O", 0.9648, 0.2002, 0.4251], ["Al", 0.5602, 0.2166, 0.4423], ["O", 0.8574, 0.0644, 0.8067], ["Hf", 0.2604, 0.9659, 0.7796], ["O", 0.1035, 0.3212, 0.8238], ["O", 0.8743, 0.3033, 0.7667], ["Al", 0.7378, 0.9108, 0.7884], ["O", 0.631, 0.0078, 0.3083], ["O", 0.3507, 0.5493, 0.3378], ["O", 0.2266, 0.9072, 0.4516], ["O", 0.4814, 0.4004, 0.7362], ["O", 0.1443, 0.0399, 0.6169], ["O", 0.1949, 0.0164, 0.5344], ["O", 0.0618, 0.2265, 0.6274], ["O", 0.7877, 0.5186, 0.3509], ["Al", 0.7339, 0.8935, 0.3001], ["O", 0.6927, 0.1004, 0.215], ["O", 0.0708, 0.4566, 0.3373], ["O", 0.8986, 0.8235, 0.4835], ["O", 0.3412, 0.534, 0.7537], ["O", 0.503, 0.9344, 0.9069], ["O", 0.8867, 0.588, 0.7596], ["O", 0.6804, 0.3066, 0.4899], ["O", 0.3268, 0.6295, 0.8663], ["O", 0.8242, 0.7782, 0.6638], ["O", 0.2602, 0.1919, 0.6881], ["O", 0.6746, 0.6025, 0.5958], ["O", 0.8376, 0.8198, 0.3057], ["Al", 0.0969, 0.5633, 0.4527], ["O", 0.4327, 0.4651, 0.5068], ["Al", 0.2821, 0.0585, 0.6572], ["O", 0.7144, 0.5513, 0.4454], ["O", 0.887, 0.5207, 0.6147], ["O", 0.939, 0.79, 0.3759], ["Al", 0.4307, 0.6231, 0.4942], ["Hf", 0.8082, 0.0964, 0.5874], ["Al", 0.7242, 0.1639, 0.2733], ["Al", 0.1056, 0.1789, 0.4288], ["Al", 0.6616, 0.6956, 0.6425], ["O", 0.1357, 0.5055, 0.5921], ["Al", 0.223, 0.6055, 0.3392], ["Al", 0.7333, 0.347, 0.3448], ["O", 0.4079, 0.6664, 0.558], ["O", 0.0179, 0.4388, 0.6823], ["O", 0.7904, 0.9612, 0.3627], ["Al", 0.9677, 0.2232, 0.7882], ["O", 0.5224, 0.9728, 0.6643], ["O", 0.5564, 0.6728, 0.6904], ["O", 0.7355, 0.0809, 0.4626], ["O", 0.4078, 0.1953, 0.4665], ["Hf", 0.4787, 0.4395, 0.5765], ["O", 0.6328, 0.8261, 0.6205], ["O", 0.7795, 0.629, 0.8391], ["O", 0.7994, 0.1438, 0.6559], ["Al", 0.9665, 0.9127, 0.6292], ["O", 0.3654, 0.8934, 0.8069], ["H", 0.4076, 0.4106, 0.2519], ["H", 0.1069, 0.2181, 0.1928], ["H", 0.7683, 0.0136, 0.2251], ["H", 0.7123, 0.1611, 0.1886], ["H", 0.7202, 0.5306, 0.8295], ["H", 0.7183, 0.6602, 0.8483], ["H", 0.5617, 0.0302, 0.9076], ["H", 0.0759, 0.5782, 0.7922]]}, "structure_after_r2scan": {"lattice_angstrom": [[11.46, 0.0, 0.0], [-5.73, 9.924, 0.0], [0.0, 0.0, 27.95]], "sites_fractional": [["Mo", 0.1665, 0.6104, 0.0494], ["Se", 0.8331, 0.2774, 0.9898], ["Se", 0.8342, 0.2781, 0.1085], ["Mo", 0.3333, 0.9439, 0.0494], ["Se", 0.0001, 0.6107, 0.9897], ["Se", 0.9999, 0.611, 0.1088], ["Mo", 0.1673, 0.1111, 0.0492], ["Se", 0.8334, 0.7774, 0.9898], ["Se", 0.8336, 0.7771, 0.1088], ["Mo", 0.3333, 0.4443, 0.0491], ["Se", 0.0002, 0.1107, 0.9897], ["Se", 0.0002, 0.111, 0.1083], ["Mo", 0.4999, 0.7774, 0.0492], ["Se", 0.1668, 0.4444, 0.9896], ["Se", 0.1668, 0.444, 0.1088], ["Mo", 0.5002, 0.2785, 0.0497], ["Se", 0.1672, 0.9442, 0.9897], ["Se", 0.1667, 0.9442, 0.1087], ["Mo", 0.6666, 0.6109, 0.0493], ["Se", 0.3338, 0.2779, 0.9897], ["Se", 0.3331, 0.278, 0.1089], ["Mo", 0.8336, 0.9438, 0.0494], ["Se", 0.5001, 0.611, 0.9896], ["Se", 0.4998, 0.6108, 0.1087], ["Mo", 0.6668, 0.1105, 0.0495], ["Se", 0.3324, 0.7767, 0.99], ["Se", 0.3333, 0.7773, 0.1088], ["Mo", 0.8331, 0.4444, 0.0493], ["Se", 0.5, 0.1123, 0.9907], ["Se", 0.4999, 0.1109, 0.1089], ["Mo", 0.0002, 0.7776, 0.0492], ["Se", 0.6664, 0.4442, 0.9899], ["Se", 0.6671, 0.445, 0.109], ["Mo", 0.0005, 0.2779, 0.0491], ["Se", 0.6678, 0.9439, 0.9902], ["Se", 0.6667, 0.9432, 0.1088], ["O", 0.912, 0.0056, 0.5871], ["Al", 0.1907, 0.4074, 0.6212], ["O", 0.5885, 0.824, 0.8198], ["O", 0.4785, 0.0671, 0.5214], ["Al", 0.8944, 0.2425, 0.4777], ["Al", 0.1599, 0.8858, 0.578], ["O", 0.5669, 0.7763, 0.2948], ["O", 0.4678, 0.1943, 0.6597], ["O", 0.9497, 0.217, 0.5354], ["Al", 0.975, 0.1376, 0.2641], ["Al", 0.3413, 0.4774, 0.3931], ["O", 0.3829, 0.7671, 0.7045], ["Al", 0.0895, 0.178, 0.6854], ["O", 0.1438, 0.5924, 0.7832], ["O", 0.9845, 0.0028, 0.6882], ["Al", 0.8056, 0.6866, 0.3417], ["O", 0.1794, 0.7578, 0.5529], ["Al", 0.3659, 0.3302, 0.4702], ["O", 0.5002, 0.4981, 0.2673], ["O", 0.9888, 0.6455, 0.4531], ["Al", 0.4526, 0.3338, 0.7987], ["Hf", 0.0359, 0.8442, 0.4418], ["O", 0.1892, 0.2319, 0.4857], ["O", 0.0669, 0.8509, 0.7998], ["Al", 0.9493, 0.9613, 0.3583], ["O", 0.1676, 0.7006, 0.666], ["O", 0.8971, 0.2289, 0.2865], ["O", 0.2769, 0.4824, 0.6745], ["Hf", 0.4395, 0.8265, 0.8501], ["O", 0.7073, 0.9337, 0.7239], ["Al", 0.5803, 0.799, 0.5651], ["Al", 0.0391, 0.558, 0.6355], ["O", 0.2193, 0.5811, 0.4935], ["Hf", 0.9902, 0.282, 0.353], ["O", 0.6826, 0.291, 0.2906], ["O", 0.7173, 0.2974, 0.6974], ["O", 0.4902, 0.4703, 0.651], ["Al", 0.6185, 0.1629, 0.6546], ["O", 0.2733, 0.3445, 0.5824], ["Al", 0.4791, 0.8579, 0.3177], ["Al", 0.571, 0.9939, 0.4952], ["O", 0.3431, 0.1611, 0.7937], ["O", 0.0135, 0.2342, 0.7273], ["O", 0.619, 0.715, 0.5169], ["O", 0.4121, 0.6159, 0.4325], ["O", 0.6084, 0.3254, 0.3917], ["O", 0.6245, 0.3756, 0.8055], ["O", 0.062, 0.0318, 0.4097], ["Hf", 0.2736, 0.4841, 0.8274], ["O", 0.0216, 0.1186, 0.3232], ["Al", 0.7496, 0.6858, 0.4938], ["Al", 0.5573, 0.8462, 0.6868], ["Al", 0.3287, 0.869, 0.6708], ["Al", 0.8268, 0.4983, 0.4764], ["O", 0.8171, 0.9902, 0.2483], ["Hf", 0.7601, 0.3984, 0.7591], ["O", 0.2913, 0.9459, 0.621], ["O", 0.9378, 0.416, 0.4682], ["O", 0.5048, 0.8634, 0.3808], ["Al", 0.8292, 0.8844, 0.7124], ["O", 0.2705, 0.9629, 0.7088], ["Al", 0.8905, 0.2821, 0.7023], ["Al", 0.6163, 0.4859, 0.3949], ["O", 0.6479, 0.9698, 0.551], ["O", 0.9823, 0.8006, 0.5944], ["Hf", 0.1141, 0.1524, 0.562], ["O", 0.2171, 0.6598, 0.4036], ["O", 0.7967, 0.2515, 0.3721], ["Al", 0.3213, 0.0396, 0.4943], ["Al", 0.8459, 0.6314, 0.5866], ["O", 0.8206, 0.8265, 0.771], ["Al", 0.3893, 0.7585, 0.4237], ["O", 0.4379, 0.4074, 0.4134], ["Hf", 0.206, 0.5888, 0.7172], ["Al", 0.4239, 0.5246, 0.7138], ["O", 0.1827, 0.3322, 0.3916], ["O", 0.4658, 0.8231, 0.4795], ["O", 0.5065, 0.3109, 0.5635], ["Al", 0.2333, 0.6438, 0.5518], ["O", 0.5362, 0.0687, 0.4298], ["O", 0.105, 0.2085, 0.2251], ["O", 0.8074, 0.5854, 0.5266], ["Hf", 0.6817, 0.052, 0.3932], ["O", 0.6233, 0.6129, 0.3546], ["O", 0.3095, 0.7654, 0.3084], ["Al", 0.9002, 0.7373, 0.7901], ["O", 0.4012, 0.4214, 0.8351], ["Al", 0.5067, 0.6062, 0.3096], ["Al", 0.5942, 0.2325, 0.5452], ["O", 0.6784, 0.2024, 0.5911], ["Al", 0.4369, 0.3166, 0.6838], ["O", 0.9577, 0.2046, 0.4259], ["Al", 0.5609, 0.2267, 0.4429], ["O", 0.851, 0.0721, 0.8091], ["Hf", 0.2539, 0.9713, 0.7802], ["O", 0.0953, 0.3297, 0.8267], ["O", 0.8696, 0.3099, 0.7683], ["Al", 0.733, 0.9204, 0.7885], ["O", 0.6305, 0.0218, 0.3125], ["O", 0.3515, 0.5611, 0.3396], ["O", 0.2299, 0.9153, 0.4535], ["O", 0.4672, 0.4031, 0.7381], ["O", 0.1399, 0.046, 0.6178], ["O", 0.1967, 0.0263, 0.5356], ["O", 0.0619, 0.2379, 0.6286], ["O", 0.7886, 0.5293, 0.3517], ["Al", 0.7358, 0.9022, 0.3027], ["O", 0.6834, 0.0962, 0.2182], ["O", 0.0722, 0.4689, 0.3378], ["O", 0.8991, 0.8349, 0.4849], ["O", 0.3299, 0.5438, 0.7599], ["O", 0.5044, 0.9518, 0.904], ["O", 0.8726, 0.5926, 0.7599], ["O", 0.6816, 0.3185, 0.4902], ["O", 0.3226, 0.6404, 0.8696], ["O", 0.8135, 0.78, 0.6642], ["O", 0.2587, 0.2062, 0.6859], ["O", 0.6788, 0.6109, 0.596], ["O", 0.841, 0.8303, 0.3076], ["Al", 0.0971, 0.5761, 0.4534], ["O", 0.427, 0.4722, 0.5069], ["Al", 0.2817, 0.0699, 0.6578], ["O", 0.713, 0.5611, 0.4471], ["O", 0.8881, 0.5286, 0.6157], ["O", 0.9396, 0.8006, 0.3785], ["Al", 0.431, 0.6345, 0.4956], ["Hf", 0.8141, 0.1163, 0.5886], ["Al", 0.7204, 0.1717, 0.2746], ["Al", 0.1024, 0.1895, 0.4304], ["Al", 0.6411, 0.6696, 0.6501], ["O", 0.1395, 0.5155, 0.5953], ["Al", 0.2246, 0.6182, 0.3404], ["Al", 0.7311, 0.357, 0.3458], ["O", 0.4047, 0.6714, 0.5586], ["O", 0.0179, 0.4482, 0.6843], ["O", 0.7907, 0.9686, 0.3652], ["Al", 0.9626, 0.23, 0.7902], ["O", 0.5225, 0.9824, 0.6654], ["O", 0.5642, 0.6819, 0.7035], ["O", 0.7355, 0.0919, 0.4679], ["O", 0.4084, 0.2043, 0.4677], ["Hf", 0.4845, 0.4579, 0.5749], ["O", 0.6043, 0.7985, 0.6268], ["O", 0.7763, 0.6387, 0.8407], ["O", 0.8015, 0.1578, 0.6569], ["Al", 0.9579, 0.9166, 0.6298], ["O", 0.3605, 0.8987, 0.8054], ["H", 0.427, 0.4386, 0.2472], ["H", 0.0965, 0.1851, 0.1918], ["H", 0.7635, 0.0194, 0.2277], ["H", 0.6854, 0.1411, 0.189], ["H", 0.7154, 0.5415, 0.8324], ["H", 0.7198, 0.6711, 0.854], ["H", 0.573, 0.0449, 0.9054], ["H", 0.0685, 0.6026, 0.7924]]}, "definitions": "The barrier for holes is the channel's valence edge less the insulator's, and that for electrons is the insulator's conduction edge less the channel's. By our own rule, the glass's valence edge passes over one filled level for every 20 anions, which in oxides usually puts it 0.2 to 0.7 eV under the highest, and with nitrogen can put it further. Its conduction edge passes over up to as many empty levels that are spread over fewer than ten atoms.", "run_times": ["r²SCAN and HSE06 on the channel in our DFT code, 2 runs (3 to 12 atoms): 10 to 58 s each on 16 vCPUs (AMD EPYC).", "melt, quench and vibrations of the glass with PET-MAD, 6 runs (117 atoms): 940 to 1,363 s each on 4 vCPUs (Intel Xeon).", "r²SCAN relaxation of the glass in our DFT code, 6 runs (117 atoms): 84 to 136 s each on 16 vCPUs (AMD EPYC).", "levels of the glass in our DFT code, once with HSE06 and twice with dielectric-dependent PBE0, 6 runs (117 atoms): 218 to 411 s each on 16 vCPUs (AMD EPYC).", "melt and quench of the film with PET-MAD, 16 runs (155 atoms): 2,540 to 5,944 s each on 4 vCPUs (AMD EPYC).", "relaxation of the sheet on the film with PET-MAD and D3, 16 runs (191 atoms): 430 to 1,486 s each on 4 vCPUs (AMD EPYC, Intel Xeon).", "r²SCAN+rVV10 relaxation of the stack in our DFT code, 16 runs (191 atoms): 97 to 291 s each on 16 vCPUs (AMD EPYC)."]}